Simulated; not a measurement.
{"material": "Fm-3m Co₂MnGe(110) on Pm-3m PaIr₃(110)", "family": "joints between two conductors", "design": {"substrate": "PaIr3", "film": "Co2MnGe", "fit": 1}, "method": "One abrupt interface between two stoichiometric slabs in vacuum, at 0 K, with the film strained to the substrate. Indices are on the axes of each space group's standard setting. Each crystal was relaxed beforehand in r²SCAN+rVV10 in VASP. The learned potential PET-MAD ranked its faces and endings, and with D3 chose the arrangement, and but for magnetic metals and some other magnets set the film's thinning and inner displacements and each slab's far face, which DFT holds as they are. r²SCAN+rVV10 in our DFT code (PAW, 480 eV, dipole correction) relaxed up to 6 Å on each side of the interface, and the same atoms of each slab alone, for up to three pairs of endings. The values are those of the pair with the highest work of separation less the cost of its two cuts, which is the potential's less what the bare slabs gain in DFT.", "check_against_measurements": {"summary": "The works were compared with published values for 30 pairs. The 6 pairs of solid elements, whose values rest on estimated surface energies, were 0.27 J/m² off (root mean square), but the 24 of a metal on a carbide, nitride or boride, mostly measured as liquid drops and then raised by 28% (the median by which the solid metals' calculated surface energies exceed their liquids' measured surface tensions), were 1.3 J/m² too high on average, and their differences hardly beat predicting none (1.15 against 1.26 J/m²). The work functions of 41 faces, nearly all of elements, were 0.31 eV off, and 0.11 eV too low on average. Works between other compounds, and the distance, are unchecked. About a fifth of the library was added after this comparison: most of its magnets, ordered alloys and semimetals, every crystal of over 24 atoms, and those with Pr, Nd or a noble gas.", "properties": {"work of separation": {"bar": "missed, with an error in a change of 1.18 J/m², against a bar of 0.45 and 1.44 for predicting no change", "least_change_taken_as_resolved": "1.45 J/m²"}, "contact potential": {"bar": "missed, with an error in a change of 0.41 eV, against a bar of 0.30 and 0.82 for predicting no change", "least_change_taken_as_resolved": "0.45 eV"}}}, "warnings": ["r²SCAN often makes a magnetic metal's moments too large, as it may Co₂MnGe's.", "Nothing tests how far the two crystals would react in time, or whether this interface could be grown. Other faces, endings or oxygen contents can give very different values."], "substrate": {"formula": "PaIr3", "space_group": "Pm-3m", "lattice_lengths_A": [4.049, 4.049, 4.049], "face": "(110)", "cells_in_the_ending": 1, "outer_planes_before_relaxing": "Ir₂, PaIr at 1.4 Å, Ir₂ at 2.9 Å", "on_the_relaxed_bare_face": "each element's outermost atom lies at a depth of 0.0 Å for Ir and 1.1 Å for Pa", "bare_work_function_eV": 4.52}, "film": {"formula": "Co2MnGe", "space_group": "Fm-3m", "lattice_lengths_A": [5.669, 5.669, 5.669], "face": "(110)", "cells_in_the_ending": 1, "outer_planes_before_relaxing": "Co₂MnGe, Co₂MnGe at 2.0 Å", "on_the_relaxed_bare_face": "each element's outermost atom lies at a depth of 0.0 Å for Co, 0.0 Å for Mn and 0.1 Å for Ge", "note": "The lattice lengths are the unstrained crystal's, and the bare levels the strained film's.", "bare_work_function_eV": 4.7}, "fit": "1 cell of Co₂MnGe(110) on 1 of PaIr₃(110), with [1-10] along [001], in 23.2 Å² and 44 atoms; the film is strained by +1.0% and +1.0% in the plane and −1.1% along its normal", "values": {"work_of_separation_J_per_m2": 4.62, "shortest_distance_across_A": 2.51, "contact_potential_eV": 0.18}, "standard_errors": {}, "definitions": {"work_of_separation_J_per_m2": "The energy to part the interface into two relaxed slabs, with the film still strained.", "shortest_distance_across_A": "The shortest distance between an atom of the substrate and one of the film.", "contact_potential_eV": "The film's work function less the substrate's, on the bare faces that join."}, "search": ["the learned potential PET-MAD, with D3's dispersion, relaxed 30 placings of 3 pairs of endings, and has a work of separation of 5.01 J/m² for this one", "PaIr₃ ends, before relaxing and in one cell of its face, in Ir₂, PaIr at 1.4 Å, Ir₂ at 2.9 Å", "Co₂MnGe ends, before relaxing and in one cell of its face, in Co₂MnGe, Co₂MnGe at 2.0 Å", "the potential has no spin, and was given Ni in place of Co and Cr in place of Mn", "in the search, magnetic Co₂MnGe kept its bulk's structure throughout"], "other_endings": ["in the same DFT with PaIr₃ ending in Ir, PaIr at 1.4 Å, Ir₂ at 2.9 Å (the cut goes through a plane of Ir₂, and leaves it partly filled, with Ir), which ranks 0.97 J/m² behind: contact potential +0.62 eV and work of separation 3.68 J/m², with a bare work function of 4.08 eV for PaIr₃ and Ge–Ir nearest across (its joined cell's furthest atom, of Ir, moved 0.36 Å)", "in the same DFT with PaIr₃ ending in PaIr, Ir₂ at 1.4 Å, PaIr at 2.9 Å, which ranks 1.11 J/m² behind: contact potential +1.71 eV and work of separation 3.47 J/m², with a bare work function of 2.99 eV for PaIr₃ and Co–Ir nearest across (its joined cell's furthest atom, of Mn, moved 0.43 Å)"], "bonding": "shortest distance across 2.51 Å (Mn–Ir, the film's atom first); contacts within 1.17 times their covalent radii and 0.7 Å of both atoms' shortest: Mn–Ir 8.6 per nm² at 2.51 Å, Ge–Ir 8.6 per nm² at 2.52 Å, Co–Ir 17.2 per nm² at 2.76 Å, Co–Pa 8.6 per nm² at 3.33 Å", "magnetism": ["bulk Co₂MnGe is ferromagnetic, with 1.0 µB on Co and 3.2 µB on Mn and 5.0 µB for each formula unit, which came lowest from 10 collinear starts in VASP's r²SCAN before it was relaxed, by 159 meV for each magnetic atom; longer and non-collinear orders weren't tried, and the real crystal's may differ", "in our DFT code's spheres, which differ from VASP's, its magnetic atoms nearest the interface have 1.2 µB on Co and 3.0 µB on Mn, against 1.5 µB on Co and 3.6 µB on Mn at the bare face; inside the slab they have 1.0 µB on Co and 3.2 µB on Mn", "with spins started as in the bulk, the joined cell has 31.5 µB, and its parts 33.3"], "moments_of_the_structures_atoms_bohr_magnetons": [0.0, 0.01, 0.0, 0.0, -0.0, -0.0, -0.0, -0.0, -0.0, 0.01, 0.01, 0.01, 0.01, -0.01, -0.05, -0.05, -0.03, -0.16, -0.03, -0.03, 1.45, 1.45, 3.55, -0.07, 1.08, 1.08, 3.17, -0.04, 1.05, 1.05, 3.19, -0.05, 1.04, 1.04, 3.13, -0.04, 1.05, 1.05, 3.24, -0.05, 1.19, 1.19, 3.02, -0.04], "structure": {"cell_A": [[4.049, 0.0, 0.0], [0.0, 5.727, 0.0], [0.0, 0.0, 38.4]], "symbols": "Pa Ir Ir Ir Pa Ir Ir Ir Pa Ir Ir Ir Pa Ir Ir Ir Pa Ir Ir Ir Co Co Mn Ge Co Co Mn Ge Co Co Mn Ge Co Co Mn Ge Co Co Mn Ge Co Co Mn Ge", "substrate_atoms": 20, "positions_from_the_learned_potential_A": [[4.04, 2.85, 6.84], [4.05, 5.72, 6.92], [2.02, 4.24, 8.12], [2.02, 1.47, 8.12], [4.04, 5.72, 9.64], [4.05, 2.86, 9.66], [2.02, 1.43, 11.11], [2.02, 4.29, 11.11], [0.0, 2.86, 12.55], [0.0, 0.0, 12.55], [2.02, 4.3, 13.99], [2.02, 1.43, 13.99], [0.0, 0.0, 15.46], [0.0, 2.87, 15.43], [2.03, 1.46, 16.86], [2.03, 4.28, 16.86], [0.0, 2.87, 18.37], [0.0, 0.01, 18.32], [2.02, 4.35, 19.65], [2.03, 1.39, 19.65], [2.03, 1.44, 31.56], [2.03, 4.3, 31.56], [0.01, 0.01, 31.56], [0.01, 2.87, 31.56], [0.01, 4.3, 29.58], [0.01, 1.44, 29.58], [2.03, 2.87, 29.58], [2.03, 0.01, 29.58], [2.03, 1.44, 27.59], [2.03, 4.3, 27.59], [0.01, 0.01, 27.59], [0.01, 2.87, 27.59], [0.01, 4.3, 25.61], [0.01, 1.44, 25.61], [2.03, 2.87, 25.61], [2.03, 0.01, 25.61], [2.03, 1.44, 23.63], [2.03, 4.3, 23.63], [0.01, 0.01, 23.63], [0.01, 2.87, 23.63], [0.01, 4.3, 21.65], [0.01, 1.44, 21.65], [2.03, 2.87, 21.65], [2.03, 0.01, 21.65]], "relaxed_positions_A": [[4.04, 2.85, 6.84], [4.05, 5.72, 6.92], [2.02, 4.24, 8.12], [2.02, 1.47, 8.12], [4.04, 5.72, 9.64], [4.05, 2.86, 9.66], [2.02, 1.43, 11.11], [2.02, 4.29, 11.11], [0.0, 2.86, 12.55], [0.0, 0.0, 12.55], [2.02, 4.3, 13.99], [2.02, 1.43, 13.99], [0.0, -0.0, 15.43], [0.0, 2.86, 15.42], [2.02, 1.46, 16.82], [2.02, 4.26, 16.82], [0.0, 2.86, 18.41], [0.0, -0.0, 18.21], [2.02, 4.4, 19.55], [2.02, 1.33, 19.55], [2.03, 1.43, 31.45], [2.03, 4.3, 31.45], [0.0, 0.0, 31.45], [0.0, 2.86, 31.45], [0.0, 4.3, 29.47], [0.0, 1.43, 29.47], [2.03, 2.86, 29.47], [2.03, 0.0, 29.47], [2.03, 1.43, 27.49], [2.03, 4.3, 27.49], [0.0, 0.0, 27.49], [0.0, 2.86, 27.49], [0.0, 4.29, 25.49], [0.0, 1.44, 25.49], [2.03, 2.86, 25.52], [2.03, 0.0, 25.51], [2.03, 1.46, 23.54], [2.03, 4.27, 23.54], [0.0, 0.0, 23.46], [0.0, 2.86, 23.46], [0.0, 4.27, 21.42], [0.0, 1.46, 21.42], [2.03, 2.86, 21.54], [2.03, 0.0, 21.68]], "largest_force_eV_per_A": 0.07}, "run_times": ["structure search with the learned potential PET-MAD and D3 (44 atoms): 105 s on 16 vCPUs (Intel Xeon).", "r²SCAN+rVV10 relaxation of a slab in our DFT code, 6 runs (20 to 44 atoms): 125 to 3,526 s each on 16 vCPUs (AMD EPYC, Intel Xeon).", "r²SCAN+rVV10 single point of a slab in our DFT code, 6 runs (20 to 44 atoms): 92 to 965 s each on 16 vCPUs (AMD EPYC).", "r²SCAN+rVV10 relaxation of a slab in our DFT code (24 atoms): 126 s on 16 vCPUs (Intel Xeon).", "r²SCAN+rVV10 single point of a slab in our DFT code (24 atoms): 69 s on 16 vCPUs (AMD EPYC)."]}